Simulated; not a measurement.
{"formula": "YPtSb", "space_group": "F-43m", "property": "point defect", "of": {"defect": "Y vacancy"}, "method": {"name": "HSE06 supercell at one k-point, with the atoms held where r²SCAN left them after a search in PBEsol, and corrected for its size", "program": "VASP 6.6.1, with our DFT code for the band gap and the permittivities, our DFT code for the step to the valence-band top, and pydefect 0.10.1 for the correction", "known_error": "This sort of defect wasn't checked systematically, but donors' levels deeper than 0.1 eV were 0.3 eV from measured ones on average, and anion vacancies' 0.5 eV. Any check of this hybrid's levels against measurement, here or in the notes, used r²SCAN's step from the supercell's highest filled level to the valence-band top. None was repeated with the hybrid's own step, which is used here. That step is calculated in our DFT code, and is taken to be the same in VASP."}, "notes": ["This method can miss carriers that trap themselves on low-spin Co in its oxides, so it may miss one on Pt here, and a shallow level may in truth be deep.", "A shallow level's depth isn't the hybrid's own, since the model takes its mass and permittivity from the study in r²SCAN.", "The remaining notes are on the crystal's structure and ground state.", "The ground state's two gaps alone don't show whether spin–orbit coupling has inverted the bands.", "With spin–orbit coupling a gap in r²SCAN is usually too narrow, unless the bands are inverted, so it needn't be nearer the real one than the gap without."], "caution": "Some of these results are doubtful; see the notes after them.", "values": {"host_band_gap_eV": 0.79, "stable_charges": [0, -1, -2, -3], "transition_levels": [{"charges": "0/-1", "above_valence_band_eV": 0.01, "below_conduction_band_eV": 0.78, "kind": "shallow acceptor"}, {"charges": "-1/-2", "above_valence_band_eV": 0.05, "below_conduction_band_eV": 0.74, "kind": "shallow acceptor"}, {"charges": "-2/-3", "above_valence_band_eV": 0.11, "below_conduction_band_eV": 0.68, "kind": "shallow acceptor"}]}, "structure": {"cell": {"a": 6.585}, "sites": [["Y", "4a", 0, 0, 0], ["Pt", "4c", 0.25, 0.25, 0.25], ["Sb", "4b", 0.5, 0.5, 0.5]], "relaxed_in": "r²SCAN", "starting_structure": "a measured one from the Crystallography Open Database"}, "ground_state": {"method": "r²SCAN", "program": "our DFT code", "energy_above_hull_meV_per_atom": 0, "magnetic_order": "none"}, "notes_on_the_results": {"notes": ["Charges from +3 to −3 were calculated, in a supercell of 48 atoms whose images lie 11.4 Å apart. There, at one mean-value k-point, away from Γ, VASP relaxed 17 defect structures with PBEsol, and then, with r²SCAN, the best at each charge that the defect held. A relaxation stops, often at its first step in the second functional, once it is predicted to gain under 4 meV more in the first or 8 meV in the second, and that gain is counted. One that runs out of steps may have up to 50 meV left. The size correction (after Kumagai and Oba) uses a static permittivity of 19.3. Across a direct gap of only 0.46 eV that permittivity may be too large, and so the correction too small.", "VASP then ran HSE06 on four of the defect's structures and on the perfect cell, with the atoms held. Those are the states that were stable in r²SCAN or might become so, and the hybrid hasn't tested any other charge. The valence-band top is the perfect cell's highest level, moved by HSE06's own step from its k-point to the true top, and the gap of 0.8 eV is HSE06's by our DFT code. These values leave out spin–orbit coupling, which narrows the ground state's gap by 0.21 eV. The step from the perfect cell's highest filled level to the valence-band top is 0.64 eV, by two HSE06 runs in our DFT code on r²SCAN's structures: the perfect supercell at its one k-point, and the crystal's own cell on a k-mesh. Having only one k-point shifts that level, usually downwards through the exact exchange, and counting the step from it cancels that error.", "As the Fermi level rises through the gap, the defect's charge goes from 0 to −1, then −2, then −3. (0/−1) is shallow: no deeper state of its hole was found, and a hydrogen-like model with a calculated band mass of 0.32 free-electron masses binds it by roughly 0.012 eV. (−1/−2) is shallow: no deeper state of its hole was found, and a hydrogen-like model with a calculated band mass of 0.32 free-electron masses binds it by roughly 0.047 eV. (−2/−3) is shallow: no deeper state of its hole was found, and a hydrogen-like model with a calculated band mass of 0.32 free-electron masses binds it by roughly 0.11 eV. No positive state was found to be stable in the gap.", "Counting from the valence-band top, the study from r²SCAN's energies, in the same gap, has (0/−1) shallow, about 0.012 eV from the valence-band top by a hydrogen-like model; (−1/−2) shallow, about 0.047 eV from the valence-band top by a hydrogen-like model; (−2/−3) shallow, about 0.11 eV from the valence-band top by a hydrogen-like model.", "At a charge of −3, its 4 nearest Pt (at first 2.85 Å away) move about 0.1 Å outwards, and its 6 nearest Sb (at first 3.29 Å away) move about 0.1 Å inwards.", "The remaining notes are on the crystal's structure and ground state.", "Without spin–orbit coupling, a narrow gap in r²SCAN of a compound of Sb, Te, Hg or Tl can be too wide as well as too narrow."]}, "run_times": {"this_property": ["Our DFT code, r²SCAN single point (3 atoms, 5×5×5 k-mesh): 6 s on 4 vCPUs (AMD EPYC).", "Our DFT code, HSE06 single point (3 atoms, 6×6×6 k-mesh): 9 s on 16 vCPUs (AMD EPYC).", "Our DFT code, r²SCAN single point with band energies (3 atoms, 7×7×7 k-mesh, bands at 4 k-points): 5 s on 4 vCPUs (AMD EPYC).", "Our DFT code, r²SCAN DFPT Γ-point phonons, permittivity and Born charges with their ground state (3 atoms, 8×8×8 k-mesh, further k-points of its own for the field's response): 38 s on 4 vCPUs (AMD EPYC).", "pydefect, finite-size charge corrections, 23 runs: 1 to 3 s each on 4 vCPUs, summing to 45 s.", "Our DFT code, HSE06 single point of the perfect supercell for the step to the valence-band top (48 atoms, 1 k-point): 50 s on 16 vCPUs (Intel Xeon).", "Our DFT code, HSE06 single point with band edges for the step to the valence-band top (3 atoms, 392 k-points): 39 s on 16 vCPUs (Intel Xeon).", "Its runs, timed or not, include those on the perfect crystal, and the semilocal search for the defect's structures."]}}